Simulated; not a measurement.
{"fragment": "HCO", "formula": "CHO", "covered_by": "O*, 8 in the cell, or 7.8 a nm²", "face": "Ir(111)", "about": "Part of a network of reactions for the thermal atomic layer deposition of Ir on itself. The slab was cut from the crystal at rev-vdW-DF2's lattice (a = 3.859 Å), and is 11.1 Å thick, with its lowest 67% of atoms held. In rev-vdW-DF2's tests of this slab with Cl, CO and an adatom, a finer k-mesh than the energies' moved an energy of adsorption by up to 0.02 eV (1.0%), a wider cell (where the site was the same) by 0.05 eV (2.3%), and more held layers by 0.06 eV (2.9%), where the percentages are of those energies' mean size.", "method": "Plane-wave PAW DFT in our DFT code. rev-vdW-DF2 made the structures and vibrations, from starts that learned potentials proposed, and r²SCAN+rVV10, optB88-vdW and RPBE are single points on those structures. optB88-vdW is close kin to rev-vdW-DF2, so their agreement shows little. RPBE has no dispersion, so it binds large fragments too weakly, to the slab and to each other. A star marks what is adsorbed. Energies are electronic, with no zero-point energy unless they say so. PET-MAD ran with D3 dispersion. The slab is Ir96, with its lowest 64 atoms held, in a cell of 1.03 nm² by 27.5 Å, with a dipole correction. Its k-mesh is 2×2 shifted for structures and 3×3 shifted for energies, which are extrapolated from a Gaussian smearing of 0.2 eV. Each energy had a search for lower electronic states. rev-vdW-DF2's also tested for a magnet, and the other methods have spin only where it found one. In a bond or a structure the slab's atoms are marked (s) and the layer's (l), and z is from the slab's highest atom under the layer alone. Atoms count as bonded within 1.22 times the sum of their covalent radii plus 0.1 Å, and hollows of different stacking aren't told apart. Wavenumbers are with the slab held still, so by the reduced mass the stretch of a bond to one of its atoms is too low, by up to about half where that atom is much the lighter. The layer is held still too, so the stretch of a heavy atom's bond to one of its light atoms can be several times too low. The layer's copies are spectators, and whatever the equation names is added to them. Every structure has that same count, which stay whole on the slab but are arranged anew, and its energy is taken against the layer alone, as its own search arranged it, which needn't be the lowest way. What is added can squeeze the spectators into the rest of a small cell, which can cost more than on a wide face at this coverage. Only a metal atom that is added, bare or in a complex, may bond to spectators, and not if one of its ligands is their like. Any other bond to one counts as another species, and so as another step. Whether such a layer would form, or last at a process's temperature, isn't tested here.", "the_layer_alone_in_rev-vdW-DF2": {"copies_by_their_bonds": {"O to 3 Ir": 8}}, "known_errors": ["Against 9 binding energies of H, O and small molecules on Ru, Rh and Ir, derived from measurements, the mean absolute error was 0.33 eV (29% of the mean size) in rev-vdW-DF2, 0.49 (43%) in r²SCAN+rVV10, 0.33 (29%) in optB88-vdW and 0.29 (25%) in RPBE. In rev-vdW-DF2, all of them were too strong. RPBE's error is mostly that of NH₃ and two alkanes, which it binds too weakly or not at all. In rev-vdW-DF2, 7 differences between them of over 0.2 eV (0.61 on average) were 25% off, and 100% had the right sign. So rev-vdW-DF2 missed our pass mark (0.2 eV and 25%, with differences under 50% off and 85% right in sign). Trends between faces are barely tested. No measured case had a halogen, a precursor or a large ligand, or was on Mo or a compound.", "That check is of clean faces. Among spectators only two values were checked, water's binding among O on Ru and CO's barrier to burning among O on Rh (with 0.44 of a layer, against the measured 0.5), and the mean absolute error was 0.18 eV (20% of the mean size) in rev-vdW-DF2, 0.33 (37%) in r²SCAN+rVV10, 0.18 (21%) in optB88-vdW and 0.27 (30%) in RPBE. These are too few for a pass.", "A lower arrangement may exist. A fragment that is no step's reactant has seldom had such a start.", "Of 161 random states and tops on covered faces, a search twice as long from another seed found one lower by over 0.1 eV for 29 (18%), by 1.12 eV at most, and only a higher one for 25. It found one for 1 of the 2 that had none.", "In 14 random cases with no spin in the narrower cells, VASP's r²SCAN+rVV10 gave the saddles' heights over their two ends within 0.008 eV of this program's on average (1.0% of their mean size), and 0.04 eV at worst."], "search": "The learned potential PET-MAD relaxed 56 starts, and then 32 changes to the lowest. Some were set aside, as it bonded to a spectator (5 starts); it broke up (3 starts). Another learned potential relaxed the lowest again. DFT relaxed 5 of the proposed structures.", "reaction": "CH4(g) + H2O(g) → HCO* + 2.5 H2(g)", "its_energy_eV": {"covered": {"rev-vdW-DF2": 2.0, "r²SCAN+rVV10": 2.05, "optB88-vdW": 2.0, "RPBE": 2.71, "range": "0.71 eV, 32% of their mean size (0.05 eV without RPBE)", "signs": "agree"}, "clean": {"rev-vdW-DF2": 1.14, "r²SCAN+rVV10": 1.19, "optB88-vdW": 1.09, "RPBE": 1.79}}, "rise_from_the_clean_face_eV": {"rev-vdW-DF2": 0.86, "r²SCAN+rVV10": 0.86, "optB88-vdW": 0.9, "RPBE": 0.92, "range": "0.06 eV, 7% of their mean size (0.04 eV without RPBE)", "signs": "agree"}, "in_rev-vdW-DF2": {"bonded": "C to 1 Ir; O to 1 Ir", "bonded_on_the_clean_face": "C to 1 Ir; O to 1 Ir", "bonds_to_the_slab_Å": {"C1–Ir(s)": [1.97], "O3–Ir(s)": [2.19]}, "own_bonds_Å": {"C1–H2": 1.11, "C1–O3": 1.26}, "bader_charge_e": -0.19, "bader_charges_e": {"C1": 0.7, "H2": 0.11, "O3": -1.0}, "work_function_eV": {"the_layer_alone": 6.22, "with_it": 6.01}, "wavenumbers_cm-1": "138 209 276 385 620 815 1205 1402 2911", "to_the_nearest_spectators_Å": ["C1–O(l) 3.28", "O3–O(l) 3.40", "C1–O(l) 3.77"], "structure_Å": "C1 0.00 0.00 1.86; H2 0.30 -0.55 2.77; O3 -0.62 1.08 2.02; Ir(s) 0.37 -0.60 0.02; Ir(s) -0.96 1.69 -0.06; O(l) 3.10 0.86 1.26; O(l) 1.82 3.31 1.26; O(l) 0.34 -3.71 1.29"}, "run_times": ["a search for a fragment's layers with the learned potential PET-MAD (114 atoms): 1,346 s on 16 vCPUs (AMD EPYC).", "anneals by molecular dynamics, and relaxations with a learned potential, and not DFT (104 atoms): 141 s on one shared H100.", "relaxations with a learned potential, and not DFT, 2 runs (104 to 107 atoms): 1 to 2 s each on one shared H100.", "rev-vdW-DF2 relaxation of a slab in our DFT code, 9 runs (104 to 107 atoms): 69 to 394 s each on 16 vCPUs (AMD EPYC, Intel Xeon).", "rev-vdW-DF2 single point on a slab in our DFT code, with a search for lower electronic states, 3 runs (104 to 107 atoms): 40 to 1,556 s each on 16 vCPUs (AMD EPYC, Intel Xeon).", "a search for a fragment's poses with the learned potential PET-MAD (99 atoms): 181 s on 16 vCPUs (AMD EPYC).", "a search for a fragment's poses among spectators with the learned potential PET-MAD (107 atoms): 243 s on 16 vCPUs (AMD EPYC).", "r²SCAN+rVV10 single point on a slab in our DFT code, with a search for lower electronic states, 2 runs (104 to 107 atoms): 213 to 306 s each on 16 vCPUs (AMD EPYC).", "optB88-vdW single point on a slab in our DFT code, with a search for lower electronic states, 2 runs (104 to 107 atoms): 60 to 284 s each on 16 vCPUs (AMD EPYC, Intel Xeon).", "RPBE single point on a slab in our DFT code, with a search for lower electronic states, 2 runs (104 to 107 atoms): 47 to 227 s each on 16 vCPUs (AMD EPYC, Intel Xeon).", "rev-vdW-DF2 force constants of an adsorbate by finite differences in our DFT code (107 atoms): 972 s on 16 vCPUs (Intel Xeon)."]}